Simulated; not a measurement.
{"formula": "Nb3Cr3C", "space_group": "Fd-3m", "property": "Seebeck coefficient against doping and temperature", "of": {"carriers": "holes"}, "method": {"name": "Boltzmann equation at a constant relaxation time, on HSE06's bands with spin–orbit coupling, as our own script fitted them to its levels and r²SCAN's", "program": "The DFT code and BoltzTraP2 26.3.1", "known_error": "In our tests on five undoped semimetals at 300 K, it had the wrong sign in two, and missed the measured coefficients by 8 to 79 μV/K, while it gave another, Fe₂VAl, a false gap of about 1 eV. In later tests with the DFT code on ScAs and WSi₂, whose bands overlap by over 1 eV, it had the right signs, and missed their small coefficients by up to 7 μV/K. Our only test on a doped crystal whose bands overlap by over 0.1 eV in r²SCAN was Cu₃SbSe₄, which is really a semiconductor, and there it missed measured coefficients by up to 370 μV/K."}, "notes": ["BoltzTraP2 interpolated the bands from 107 k-points that symmetry leaves distinct, and misses further points near the edges by about 6 meV.", "Each mass is that of one parabolic band with as many holes and the same conductivity or Seebeck coefficient. Those are of the holes alone, and count the undoped crystal's own among them.", "While one sign of carrier conducts, the coefficient depends on how the relaxation time changes with energy, and not on its length. The second set of values has scattering in proportion to the density of states, which in doped crystals missed measurements by more, nearly always falling short, and sometimes had the wrong sign. Among undoped semimetals it had the measured sign in CoSi, NbP, NbAs, TaAs and ScAs, but on r²SCAN's bands not in Fe₂VAl.", "Doping only moves the Fermi level in the static crystal's bands, which is crude at 10²¹ per cm³. Phonon drag and polarons are left out, and whether the crystal can be so doped or so heated isn't calculated.", "The remaining notes are on the crystal's structure and ground state.", "r²SCAN puts the magnetic metals Cr, Fe and Co too low in energy beside many of their compounds, so one that has been made can seem unstable, most of all where that element is among its competing phases."], "caution": "Some of these results are doubtful; see the notes after them.", "values": {"net_doping_per_cm3": [1e+18, 1e+19, 1e+20, 1e+21], "seebeck_coefficient_microvolt_per_K": {"300 K": [35, 39, 59, 23], "600 K": [-17, -15, 1, 52], "900 K": [-24, -24, -17, 35]}, "seebeck_coefficient_with_scattering_by_density_of_states_microvolt_per_K": {"300 K": [11, 11, 7, -25], "600 K": [9, 9, 7, -19], "900 K": [3, 3, 1, -15]}, "conductivity_over_relaxation_time_1e18_per_ohm_m_s": {"300 K": [11, 11, 13, 27], "600 K": [18, 18, 18, 26], "900 K": [25, 25, 25, 27]}, "undoped_seebeck_coefficient_microvolt_per_K": {"300 K": 35, "600 K": -17, "900 K": -24}, "undoped_seebeck_coefficient_with_scattering_by_density_of_states_microvolt_per_K": {"300 K": 11, "600 K": 9, "900 K": 3}, "undoped_conductivity_over_relaxation_time_1e18_per_ohm_m_s": {"300 K": 11, "600 K": 18, "900 K": 25}, "undoped_carriers_of_each_sign_per_cm3": {"300 K": 8.3e+19, "600 K": 2.4e+20, "900 K": 5.2e+20}, "fermi_level_below_the_valence_band_top_eV": {"300 K": [0.03, 0.03, 0.05, 0.17], "600 K": [0.03, 0.03, 0.05, 0.15], "900 K": [0.04, 0.04, 0.05, 0.13]}, "conductivity_mass_in_electron_masses": {"300 K": [0.41, 0.42, 0.46, 1.1], "600 K": [0.73, 0.73, 0.76, 1.2], "900 K": [1.2, 1.2, 1.2, 1.5]}, "seebeck_mass_in_electron_masses": {"300 K": [1.4, 1.4, 1.3, 0.87], "600 K": [1.3, 1.3, 1.3, 1.3], "900 K": [1.5, 1.5, 1.5, 1.5]}, "highest_power_factor_over_relaxation_time_1e10_W_per_m_K2_s": {"300 K": 5.3, "600 K": 7.0, "900 K": 3.4}, "doping_at_that_power_factor_per_cm3": {"300 K": 2e+20, "600 K": 1e+21, "900 K": 1e+21}, "seebeck_coefficient_at_that_power_factor_microvolt_per_K": {"300 K": 57, "600 K": 52, "900 K": 35}, "overlap_of_these_bands_eV": 0.17}, "structure": {"origin_choice": 2, "cell": {"a": 11.498}, "sites": [["Nb", "48f", 0.4326, 0.125, 0.125], ["Cr", "16c", 0, 0, 0], ["Cr", "32e", 0.2034, 0.2034, 0.2034], ["C", "16d", 0.5, 0.5, 0.5]], "relaxed_in": "r²SCAN", "starting_structure": "a calculated one from the Materials Project"}, "ground_state": {"method": "r²SCAN", "program": "dft", "energy_above_hull_meV_per_atom": 139, "magnetic_order": "none"}, "notes_on_the_results": {"notes": ["The bands are r²SCAN's, corrected by a fit to HSE06's own levels at 57 k-points. Near the edges the fit misses a point that is left out of it by about 30 meV, on average.", "The bands have an overlap of 0.17 eV, against an overlap of 0.39 eV in r²SCAN with spin–orbit coupling. A narrow gap or an overlap can change much with the method, and these results with it. HSE06 was made self-consistent on a thin k-mesh, which can widen a narrow gap by about 0.05 eV.", "Within 0.3 eV of their top, the valence bands have maxima at a point near k = (0.28, 0, 0) (6 valleys), at L (4 valleys, 0.04 eV lower) and at a point near k = (0.33, 0.33, 0.33) (8 valleys, 0.23 eV lower). Here k is in the reciprocal axes of the conventional cell. Near the valence band's top the fit misses one of HSE06's own levels by 80 meV, so a valley there may be only the fit's, and the holes' masses and coefficients may be well off. Near the conduction band's bottom the fit misses one of HSE06's own levels by 59 meV. Valleys with a barrier of under 15 meV between them count as one.", "If the real crystal has a gap, even HSE06 may leave it too narrow or closed, since the structure was relaxed without one, which can move the bonds that set it.", "The undoped crystal's own electrons and holes change the coefficient by 10 μV/K or more up to 10²⁰ per cm³ at 300 K, up to 10²¹ at 600 K and up to 10²¹ at 900 K, and the second set's often at heavier doping and lower temperature too. Those values, of which some even have their sign reversed, hang on the overlap, and on giving electrons and holes the same relaxation time.", "The undoped values hang on the overlap, and the coefficient above all on the assumption that electrons and holes have the same relaxation time. At 600 and 900 K the two sets disagree even in its sign, so the bands alone don't settle it.", "The highest power factor is sought among the dopings of 10¹⁷ to 10²¹ per cm³ that give the coefficient the carriers' own sign, and leave the Fermi level within 0.5 eV of the overlap. At 600 and 900 K it is still rising at one of those limits. At 300, 600 and 900 K its coefficient is under 100 μV/K in size, so the carriers' own conduction of heat would leave a poor thermoelectric."]}, "run_times": {"this_property": ["r²SCAN+SOC single point with band energies, 10 runs (28 atoms, 5×5×5 k-mesh): from 27 s (bands at 3 k-points) to 84 s (bands at 40 k-points) on 16 vCPUs (AMD EPYC), summing to 9.1 min.", "Gaussian-process model of a hybrid's correction to the bands, 5 runs: 2 to 5 s each on 4 vCPUs, summing to 14 s.", "HSE06+SOC single point with band energies, 9 runs (28 atoms, 2×2×2 k-mesh, bands at 6 k-points, light settings): 1.8 to 2.8 min each on 32 vCPUs (AMD EPYC), summing to 18 min.", "BoltzTraP2, band interpolation and Boltzmann transport (28 atoms, 33 bands, 107 irreducible k-points): 10 s on 4 vCPUs (Intel Xeon).", "BoltzTraP2, band interpolation and search for valleys (28 atoms, 33 bands, 107 irreducible k-points): 7 s on 4 vCPUs (Intel Xeon).", "Together these used 12 vCPU-hours."]}}